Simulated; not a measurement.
{"formula": "YInSnCl6", "space_group": "P312", "property": "refractive index and optical absorption", "method": {"name": "r²SCAN+rVV10 by independent particles, moved to HSE06's gap, without excitons, local fields, phonons or spin–orbit coupling", "program": "dft", "known_error": "In our tests on 54 crystals with direct gaps over 1.2 eV, it missed the refractive index measured below the gap by 3% on average, while Abbe numbers were about a quarter too high, and absorption near the edge was often only half the measured."}, "notes": ["The onsets rest on HSE06's gap, which is too narrow in such halides, and leave out excitons, which lower a real edge and so take back part of that error. In our tests on five, that gap lay from 1.5 eV under the measured edge of absorption to 0.3 above it.", "The remaining notes are on the crystal's structure and ground state.", "The gap of a halide in r²SCAN+rVV10 is typically 25 to 35% too narrow, by our tests.", "With spin–orbit coupling a gap in r²SCAN+rVV10 is usually too narrow, so it needn't be nearer the real one than the gap without."], "caution": "Some of these results are doubtful; see the notes after them.", "structure": {"cell": {"a": 7.196, "c": 6.362}, "sites": [["Y", "1a", 0, 0, 0], ["In", "1d", "1/3", "2/3", 0.5], ["Sn", "1e", "2/3", "1/3", 0], ["Cl", "6l", 0.3137, 0.0258, 0.2375]], "relaxed_in": "r²SCAN+rVV10", "starting_structure": "a calculated one from the Alexandria database"}, "values": {"refractive_index_at_long_wavelengths": 1.95, "electronic_permittivity": 3.78, "refractive_index_at_589_nm": 2.02, "refractive_index_at_589_nm_by_polarisation": {"across c": 2.04, "along c": 1.98}, "birefringence_at_long_wavelengths": 0.052, "birefringence_at_589_nm": 0.057, "abbe_number": 17, "onset_of_direct_absorption_at_1_per_μm_eV": 4.08, "onset_above_band_gap_eV": 0.06, "onset_of_direct_absorption_at_10_per_μm_eV": 4.49, "direct_absorption_at_589_nm_per_μm": 0, "efficiency_of_an_ideal_solar_cell_0.5_μm_thick_by_direct_absorption_percent": 0.0}, "ground_state": {"method": "r²SCAN+rVV10", "program": "dft", "energy_above_hull_meV_per_atom": 63, "magnetic_order": "none"}, "notes_on_the_results": {"notes": ["Every transition is moved up by 0.54 eV, which makes the least direct gap 4.06 eV, as in HSE06. The band gap in HSE06 is 4.02 eV, and without phonons nothing is absorbed between the two.", "The transition across r²SCAN+rVV10's least direct gap, at Γ, is allowed: its Kane energy 2|p|²/m is 1.26 eV, as a mean over polarisations (0.00 across c and 3.8 along c).", "Some polarisation reaches 1 per μm at 4.06 eV, and at 4.29 eV all of them do, a spread of 0.23 eV. By axis, it is first reached at 4.29 eV across c and 4.06 eV along c.", "Up to 11 eV, the mean ε₂, smoothed by 0.1 eV, has peaks of 8.3 at 4.9 eV, 6.0 at 6.8 eV and 2.7 at 9.5 eV.", "Spin–orbit coupling, which is left out, narrows the least direct gap by 0.06 eV, and may move the onsets by as much."]}, "run_times": {"this_property": ["HSE06 single point with band energies (9 atoms, 3×3×3 k-mesh, bands at 5 k-points): 15 s on 16 vCPUs (AMD EPYC).", "r²SCAN+rVV10 single point with independent-particle optics (9 atoms, 80 k-points, 95 bands, k·p interpolation between the k-points): 49 s on 4 vCPUs (Intel Xeon).", "r²SCAN+rVV10 single point with independent-particle optics (9 atoms, 80 k-points, 1 k-point for the optics, 30 empty bands): 36 s on 4 vCPUs (Intel Xeon).", "Together these used 9.7 vCPU-minutes."]}}